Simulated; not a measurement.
{"material": "amorphous SiO₂/largely crystalline HfO₂ with an oxide layer of 75% Ca and 25% P", "family": "dipole layers between amorphous silica and largely crystalline hafnia", "design": {"dopant": "P", "codopant": "Ca", "share": 75}, "added_cations_1e14_per_cm2": {"Ca": 5.44, "P": 1.81}, "method": "Learned potentials made this structure. NEP89 quenched the two films, and PET-MAD relaxed them, and then, with every mass set to 25 u, melted the middle of the stack at 5000 K, held it at 3200 K for 4.5 ps, cooled it to 1400 K in 9 ps and then to 100 K, and relaxed it. r²SCAN at 500 eV (PAW, Γ point, dipole correction) then relaxed it for up to 12 steps, towards 0.12 eV/Å. Atoms tagged 0 stayed where the potentials put them, and those tagged 2 moved as one body. The undoped stacks' and crystalline oxides' values were calculated beforehand in the DFT code, with the same PAW files. A threshold shift is the vacuum step of a blank, which is the same stack with a layer of HfO₂, less this stack's. In trials with P alone, no chain of bonds joined the silica to the hafnia in 3 of 16 cells. The shift of such a cell is that of two separate faces with the oxide between them, and not of a bonded gate stack.", "check_against_measurements": "This method missed its check: for six elements, differences between mean shifts were 0.32 V off, where 0.25 was allowed and predicting no change gives 0.44. That supports a large change's direction, and not its size. The other quantities are unchecked. No measured shift was compared for Ca. No measured shift was compared for P.", "limits": "There is no silicon channel, gate metal or fixed charge, and the layer was put at the interface by hand. The potentials have no explicit long-range electrostatics. PET-MAD's energies favour large dipoles more than r²SCAN's do, so it probably exaggerates differences between layers. The slab's free faces can set its gap. The melt's height is fixed by an assumed volume for each oxide, which the added thickness mostly repeats.", "note": "This is one small glass. Its step scatters from glass to glass by 0.6 to 1.2 V, depending on the layer, so only the mean of many is a prediction. A state's shares are as the DFT code divides it among the atoms, and another division would give other shares.", "zero_of_the_shifts": "The blank only adds HfO₂ to HfO₂, which should shift nothing, yet its vacuum step lies 0.26 ± 0.05 V from that of the stack with no layer, for an unknown cause. So the zero of these shifts is unsure by about that much, and those from the blank were mostly more negative than the measured ones.", "threshold_shift_of_all_cells_V": {"mean": -0.69, "standard_error": 0.088, "cells": 128, "mean_from_the_stack_with_no_layer": -0.425}, "r2SCAN": {"vacuum_step_hafnia_less_silica_eV": -1.017, "slab_gap_eV": 4.444, "highest_filled_state_shares": {"O": 0.94, "Si": 0.04, "Hf": 0.0, "Ca": 0.02, "P": 0.0}, "lowest_empty_state_shares": {"O": 0.51, "Si": 0.06, "Hf": 0.29, "Ca": 0.13, "P": 0.0}, "threshold_shift_V": -0.6, "largest_force_left_eV_per_angstrom": 0.101, "dopants": {"Ca": {"effective_coordination_number": 4.78, "oxygen_bond_angstrom": 2.346, "share_of_its_oxygens_on_Si": 0.54, "share_of_its_oxygens_on_Hf": 0.42}, "P": {"effective_coordination_number": 3.97, "oxygen_bond_angstrom": 1.534, "share_of_its_oxygens_on_Si": 0.12, "share_of_its_oxygens_on_Hf": 0.62}}, "Si_O_Si_bridges": 44, "oxygens_on_one_Si": 8, "O_O_bonds": 0}, "structure_from_the_learned_potentials": {"cell_angstrom": [10.5, 10.5, 29.0], "elements": "O O O O Si O Si O O O O O Si O O Si Si Si O Si Si O O O Si O Si O O Si O O O Si O O O O O Si Si O O Si O O O O O Si Si O O O O O O Si Si O Si O O O Si Si O O Si O O Si O O Hf Hf O O O O O O O O O Hf Hf O Hf O Hf Hf Hf Hf O O Hf O Hf O O O O O O O O Hf Hf O Hf Hf Hf O O O Hf O O O O O O Hf O Hf O O O O O O Hf Hf O O O Hf O O O O Hf Hf Ca O O Ca O Ca O P Ca Ca O P O O O O Ca O O", "tags": "1011000011011110101110010000111011011111000100010111010000001110010100101121121211222112121112222122121112122222112222212112111112122121111222121111111111111111111", "positions_angstrom": [[2.792, 7.64, 10.597], [8.443, 6.073, 7.822], [4.19, 6.208, 13.246], [4.248, 10.187, 13.121], [9.724, 2.888, 8.303], [2.887, 0.908, 8.008], [4.263, 3.494, 6.976], [10.034, 6.24, 5.812], [0.585, 9.35, 10.183], [0.988, 9.427, 12.826], [4.219, 4.968, 6.309], [9.384, 6.361, 10.45], [3.376, 1.852, 9.315], [5.682, 4.287, 12.131], [0.248, 3.612, 11.393], [7.697, 0.242, 5.833], [0.154, 9.994, 11.595], [8.454, 5.959, 6.189], [8.973, 9.873, 11.827], [1.786, 3.96, 10.83], [4.208, 5.111, 12.088], [3.634, 6.554, 8.171], [2.22, 6.694, 6.006], [0.427, 1.101, 11.676], [1.938, 1.7, 6.921], [7.77, 4.581, 5.599], [6.352, 8.117, 6.093], [4.83, 7.526, 5.948], [7.429, 4.684, 9.836], [7.726, 0.372, 11.289], [8.426, 1.863, 11.708], [3.028, 2.708, 6.22], [8.903, 8.7, 8.866], [8.814, 5.423, 9.248], [8.655, 2.882, 7.116], [9.493, 1.912, 9.559], [0.986, 7.689, 15.325], [1.957, 5.199, 9.814], [2.19, 2.507, 10.213], [9.914, 2.239, 11.098], [7.491, 9.409, 8.476], [9.236, 10.458, 5.39], [0.541, 7.594, 7.907], [4.756, 0.942, 12.028], [6.641, 9.567, 5.361], [3.904, 3.24, 8.568], [10.012, 4.357, 8.938], [6.349, 0.578, 12.094], [6.643, 8.289, 7.676], [3.159, 6.369, 9.735], [6.889, 5.024, 11.35], [4.166, 2.164, 12.82], [7.672, 0.173, 7.467], [7.074, 6.654, 11.598], [0.144, 10.117, 7.674], [0.609, 8.67, 5.506], [5.844, 3.1, 6.805], [0.024, 8.908, 8.755], [0.727, 7.261, 6.306], [7.322, 1.73, 5.281], [8.697, 6.368, 11.951], [2.745, 4.3, 12.133], [4.407, 5.622, 10.541], [1.306, 0.767, 5.749], [0.179, 10.134, 6.044], [4.768, 10.185, 14.781], [0.671, 2.4, 7.722], [8.265, 4.742, 12.302], [3.73, 6.478, 6.573], [7.495, 7.1, 5.547], [7.172, 10.226, 9.889], [7.357, 3.101, 6.187], [7.174, 4.943, 19.086], [4.82, 1.737, 20.177], [7.351, 7.106, 23.291], [0.654, 3.515, 19.524], [10.208, 5.913, 16.584], [8.499, 1.857, 23.719], [7.352, 5.115, 15.985], [8.825, 3.608, 21.906], [7.64, 2.088, 16.198], [10.082, 8.883, 19.993], [3.248, 5.353, 23.716], [0.851, 3.604, 21.713], [0.812, 8.856, 23.672], [0.964, 0.19, 19.492], [10.085, 1.944, 16.525], [8.5, 8.855, 23.719], [5.928, 3.367, 19.569], [6.099, 3.609, 21.706], [3.62, 8.785, 18.535], [3.309, 1.486, 17.523], [0.969, 7.278, 19.671], [7.351, 3.606, 23.292], [3.254, 8.86, 23.715], [6.058, 8.858, 23.66], [4.69, 8.859, 22.186], [9.806, 3.468, 17.859], [9.942, 8.857, 22.197], [3.253, 1.857, 23.715], [7.183, 1.882, 19.197], [3.57, 3.606, 21.898], [10.082, 0.236, 17.926], [10.435, 5.444, 19.987], [1.944, 4.432, 18.284], [3.575, 7.107, 21.906], [2.04, 1.922, 19.132], [4.69, 1.858, 22.185], [7.354, 0.105, 23.292], [0.809, 1.858, 23.674], [9.942, 1.858, 22.198], [2.104, 3.605, 23.296], [6.163, 0.238, 19.542], [2.309, 10.237, 17.847], [8.823, 7.11, 21.901], [6.054, 5.357, 23.663], [2.104, 7.106, 23.296], [6.101, 7.105, 21.704], [0.853, 7.109, 21.712], [4.866, 5.36, 20.007], [3.574, 0.109, 21.899], [2.159, 8.981, 19.972], [7.428, 10.224, 17.178], [2.108, 0.106, 23.297], [4.778, 0.064, 18.08], [6.39, 7.042, 19.486], [5.123, 7.134, 17.948], [10.223, 1.806, 20.139], [4.538, 3.28, 18.046], [0.806, 5.361, 23.664], [9.426, 7.067, 13.114], [8.496, 5.359, 23.715], [4.687, 5.356, 22.188], [3.743, 5.269, 18.125], [6.058, 1.859, 23.659], [4.908, 8.761, 20.062], [2.629, 6.949, 18.612], [8.443, 5.155, 17.551], [7.346, 9.035, 19.537], [8.826, 0.106, 21.906], [0.852, 0.106, 21.716], [6.101, 0.106, 21.706], [8.874, 9.032, 18.212], [9.938, 5.36, 22.191], [1.439, 4.536, 15.988], [8.158, 7.049, 18.302], [3.561, 5.331, 16.197], [9.687, 8.936, 14.097], [4.288, 0.994, 10.41], [2.395, 1.614, 13.93], [8.947, 0.347, 15.248], [7.554, 0.588, 15.909], [5.22, 6.529, 15.353], [2.956, 8.116, 12.722], [10.093, 3.178, 15.018], [10.478, 7.423, 16.389], [4.594, 8.683, 15.227], [0.304, 7.958, 17.821], [1.637, 2.105, 16.305], [9.155, 8.205, 16.171], [8.026, 3.666, 14.357], [6.396, 0.208, 14.926], [3.867, 0.828, 15.518]]}, "structure_after_r2SCAN": {"cell_angstrom": [10.5, 10.5, 29.0], "elements": "O O O O Si O Si O O O O O Si O O Si Si Si O Si Si O O O Si O Si O O Si O O O Si O O O O O Si Si O O Si O O O O O Si Si O O O O O O Si Si O Si O O O Si Si O O Si O O Si O O Hf Hf O O O O O O O O O Hf Hf O Hf O Hf Hf Hf Hf O O Hf O Hf O O O O O O O O Hf Hf O Hf Hf Hf O O O Hf O O O O O O Hf O Hf O O O O O O Hf Hf O O O Hf O O O O Hf Hf Ca O O Ca O Ca O P Ca Ca O P O O O O Ca O O", "tags": "1011000011011110101110010000111011011111000100010111010000001110010100101121121211222112121112222122121112122222112222212112111112122121111222121111111111111111111", "positions_angstrom": [[2.636, 7.5, 10.549], [8.443, 6.073, 7.822], [4.086, 6.019, 13.085], [3.929, 9.969, 12.792], [9.724, 2.888, 8.303], [2.887, 0.908, 8.008], [4.263, 3.494, 6.976], [10.034, 6.24, 5.812], [0.555, 9.362, 10.194], [0.846, 9.429, 12.85], [4.219, 4.968, 6.309], [9.26, 6.311, 10.423], [3.35, 1.848, 9.29], [5.576, 4.07, 11.955], [0.153, 3.568, 11.363], [7.697, 0.242, 5.833], [0.028, 9.963, 11.59], [8.454, 5.959, 6.189], [8.861, 9.842, 11.784], [1.671, 3.876, 10.731], [4.112, 4.921, 11.954], [3.634, 6.554, 8.171], [2.22, 6.694, 6.006], [0.283, 1.08, 11.7], [1.938, 1.7, 6.921], [7.77, 4.581, 5.599], [6.352, 8.117, 6.093], [4.83, 7.526, 5.948], [7.38, 4.548, 9.705], [7.592, 0.318, 11.279], [8.27, 1.826, 11.654], [3.028, 2.708, 6.22], [8.902, 8.72, 8.88], [8.762, 5.365, 9.217], [8.655, 2.882, 7.116], [9.444, 1.904, 9.541], [0.374, 7.168, 15.154], [1.886, 5.093, 9.699], [2.089, 2.42, 10.138], [9.777, 2.218, 11.097], [7.491, 9.409, 8.476], [9.236, 10.458, 5.39], [0.541, 7.594, 7.907], [4.603, 0.805, 11.972], [6.641, 9.567, 5.361], [3.904, 3.24, 8.568], [10.012, 4.357, 8.938], [6.219, 0.506, 12.1], [6.643, 8.289, 7.676], [3.076, 6.274, 9.676], [6.758, 4.887, 11.19], [4.014, 1.978, 12.834], [7.672, 0.173, 7.467], [6.875, 6.516, 11.42], [0.144, 10.117, 7.674], [0.609, 8.67, 5.506], [5.844, 3.1, 6.805], [0.024, 8.908, 8.755], [0.727, 7.261, 6.306], [7.322, 1.73, 5.281], [8.48, 6.283, 11.871], [2.646, 4.159, 12.012], [4.323, 5.488, 10.436], [1.306, 0.767, 5.749], [0.179, 10.134, 6.044], [4.178, 9.807, 14.485], [0.671, 2.4, 7.722], [8.094, 4.649, 12.203], [3.73, 6.478, 6.573], [7.495, 7.1, 5.547], [7.073, 10.19, 9.869], [7.357, 3.101, 6.187], [6.358, 4.4, 18.683], [3.968, 1.18, 19.728], [6.501, 6.544, 22.866], [-0.16, 2.974, 19.116], [9.346, 5.372, 16.07], [7.649, 1.294, 23.294], [6.552, 4.584, 15.602], [7.975, 3.046, 21.481], [6.865, 1.656, 15.929], [9.27, 8.33, 19.592], [2.399, 4.791, 23.291], [0.001, 3.042, 21.288], [-0.038, 8.294, 23.246], [0.159, -0.344, 19.076], [9.413, 1.475, 16.137], [7.65, 8.292, 23.294], [5.111, 2.817, 19.162], [5.25, 3.046, 21.281], [2.802, 8.246, 18.122], [2.564, 0.967, 17.17], [0.19, 6.719, 19.279], [6.502, 3.044, 22.867], [2.405, 8.298, 23.29], [5.209, 8.296, 23.235], [3.841, 8.296, 21.76], [9.025, 2.954, 17.476], [9.093, 8.295, 21.772], [2.404, 1.295, 23.29], [6.374, 1.339, 18.861], [2.72, 3.044, 21.473], [9.338, -0.337, 17.504], [9.604, 4.896, 19.563], [1.13, 3.911, 17.849], [2.725, 6.545, 21.481], [1.211, 1.403, 18.707], [3.84, 1.296, 21.76], [6.504, -0.457, 22.867], [-0.04, 1.296, 23.248], [9.092, 1.296, 21.773], [1.254, 3.043, 22.871], [5.363, -0.321, 19.14], [1.526, 9.718, 17.436], [7.974, 6.548, 21.476], [5.204, 4.795, 23.238], [1.254, 6.544, 22.871], [5.251, 6.543, 21.279], [0.003, 6.547, 21.287], [4.032, 4.809, 19.58], [2.724, -0.453, 21.474], [1.342, 8.436, 19.549], [6.706, 9.767, 16.887], [1.259, -0.456, 22.872], [4.005, -0.506, 17.666], [5.574, 6.497, 19.078], [4.326, 6.615, 17.533], [9.406, 1.259, 19.712], [3.741, 2.752, 17.624], [-0.043, 4.799, 23.239], [9.187, 7.057, 12.985], [7.647, 4.797, 23.29], [3.838, 4.794, 21.762], [2.929, 4.725, 17.697], [5.208, 1.297, 23.234], [4.086, 8.203, 19.646], [1.829, 6.408, 18.2], [7.643, 4.6, 17.157], [6.536, 8.46, 19.149], [7.977, -0.456, 21.481], [0.003, -0.456, 21.291], [5.252, -0.456, 21.281], [8.085, 8.468, 17.842], [9.088, 4.798, 21.766], [0.68, 4.091, 15.532], [7.3, 6.51, 17.83], [2.826, 4.854, 15.776], [9.51, 8.83, 14.048], [4.254, 0.985, 10.349], [2.005, 1.292, 13.57], [8.258, -0.031, 14.98], [6.867, 0.167, 15.655], [4.665, 6.126, 15.225], [2.696, 7.855, 12.688], [9.303, 2.71, 14.663], [9.689, 6.866, 16.01], [3.846, 8.294, 14.798], [-0.584, 7.296, 17.492], [0.945, 1.623, 15.868], [8.445, 7.748, 15.74], [7.217, 3.154, 13.934], [5.775, -0.282, 14.656], [3.247, 0.412, 15.21]]}, "run_times": ["melt and quench of 2 cells with the learned potential PET-MAD, 64 runs (163 atoms): 2,156 to 5,299 s each on 4 vCPUs (AMD EPYC, Intel Xeon).", "r²SCAN relaxation, 128 runs (163 atoms): 114 to 1,486 s each on 16 vCPUs (AMD EPYC, Intel Xeon).", "HSE06 single point, 4 runs (163 atoms): 415 to 686 s each on 16 vCPUs (AMD EPYC, Intel Xeon)."]}